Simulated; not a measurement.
{"formula": "SnTe", "space_group": "Pnma", "property": "shifts of the vibrations at Γ with pressure", "method": {"name": "harmonic modes at Γ, from force constants by displacements in r²SCAN+rVV10, in cells with 1% less and more volume, with the shape and atoms relaxed", "program": "The DFT code, with our own scripts for the modes and their slopes", "known_error": "In our tests on 14 insulators without moments, half of 62 measured slopes, all under 10 cm⁻¹ per GPa, were met within 0.4, and nine in ten within 1.1."}, "notes": ["A Grüneisen parameter is −d ln ν/d ln V, and a slope is that times the frequency over the bulk modulus, both at zero pressure and 0 K.", "Under 50 cm⁻¹ neither a Grüneisen parameter nor a slope counts as a value, since a small error in the forces can change them much.", "In our tests, two codes' Grüneisen parameters differed by up to 0.15 for lines above 170 cm⁻¹, and mostly by up to 0.4 for those from 90 to 150, and none under 90 was compared. For a line near 90 cm⁻¹ that pressure softens fast, they were −5.9 and −4.4.", "Polar modes are taken at their transverse frequencies.", "The values leave out spin–orbit coupling."], "caution": "The crystal's structure or ground state is in some doubt; see the notes after the results.", "structure": {"cell": {"a": 12.256, "b": 4.429, "c": 4.748}, "sites": [["Sn", "4c", 0.12, 0.25, 0.0922], ["Te", "4c", 0.358, 0.25, 0.0112]], "relaxed_in": "r²SCAN+rVV10", "starting_structure": "a calculated one from the Open Quantum Materials Database"}, "values": {"highest_mode_slope_cm-1_per_GPa": -0.2, "highest_mode_gruneisen_parameter": 0.0, "least_gruneisen_parameter_of_modes_from_50_cm-1": -1.8, "modes": [{"frequency_cm-1": 20, "symmetry": "B3g", "allowed_in": "Raman", "gruneisen_parameter": null, "slope_cm-1_per_GPa": null, "kinetic_energy_and_motion": "Sn 51%, Te 49%"}, {"frequency_cm-1": 26, "symmetry": "Ag", "allowed_in": "Raman", "gruneisen_parameter": null, "slope_cm-1_per_GPa": null, "kinetic_energy_and_motion": "Sn 55%, Te 45%"}, {"frequency_cm-1": 43, "symmetry": "Au", "allowed_in": "neither Raman nor infrared", "gruneisen_parameter": null, "slope_cm-1_per_GPa": null, "kinetic_energy_and_motion": "Sn 69%, Te 31%"}, {"frequency_cm-1": 44, "symmetry": "B1g", "allowed_in": "Raman", "gruneisen_parameter": null, "slope_cm-1_per_GPa": null, "kinetic_energy_and_motion": "Sn 69%, Te 31%"}, {"frequency_cm-1": 46, "symmetry": "Ag", "allowed_in": "Raman", "gruneisen_parameter": null, "slope_cm-1_per_GPa": null, "kinetic_energy_and_motion": "Sn 56%, Te 44%"}, {"frequency_cm-1": 48, "symmetry": "B3u", "allowed_in": "infrared", "gruneisen_parameter": null, "slope_cm-1_per_GPa": null, "kinetic_energy_and_motion": "Sn 62%, Te 38%"}, {"frequency_cm-1": 50, "symmetry": "B2g", "allowed_in": "Raman", "gruneisen_parameter": null, "slope_cm-1_per_GPa": null, "kinetic_energy_and_motion": "Sn 53%, Te 47%"}, {"frequency_cm-1": 53, "symmetry": "B1u", "allowed_in": "infrared", "gruneisen_parameter": 1.0, "slope_cm-1_per_GPa": 2.2, "kinetic_energy_and_motion": "Te 50%, Sn 50%"}, {"frequency_cm-1": 59, "symmetry": "B2g", "allowed_in": "Raman", "gruneisen_parameter": -0.5, "slope_cm-1_per_GPa": -1.2, "kinetic_energy_and_motion": "Sn 60%, Te 40%"}, {"frequency_cm-1": 91, "symmetry": "B2u", "allowed_in": "infrared", "gruneisen_parameter": -1.8, "slope_cm-1_per_GPa": -6.9, "kinetic_energy_and_motion": "Sn 52%, Te 48%; stretches Sn–Te"}, {"frequency_cm-1": 95, "symmetry": "B3g", "allowed_in": "Raman", "gruneisen_parameter": -1.2, "slope_cm-1_per_GPa": -4.7, "kinetic_energy_and_motion": "Te 51%, Sn 49%; stretches Sn–Te"}, {"frequency_cm-1": 107, "symmetry": "Au", "allowed_in": "neither Raman nor infrared", "gruneisen_parameter": -0.2, "slope_cm-1_per_GPa": -1.1, "kinetic_energy_and_motion": "Te 69%, Sn 31%; stretches Sn–Te"}, {"frequency_cm-1": 111, "symmetry": "B1g", "allowed_in": "Raman", "gruneisen_parameter": 0.1, "slope_cm-1_per_GPa": 0.4, "kinetic_energy_and_motion": "Te 69%, Sn 31%; stretches Sn–Te"}, {"frequency_cm-1": 111, "symmetry": "B1u", "allowed_in": "infrared", "gruneisen_parameter": -1.3, "slope_cm-1_per_GPa": -6.0, "kinetic_energy_and_motion": "Sn 52%, Te 48%; stretches Sn–Te"}, {"frequency_cm-1": 113, "symmetry": "Ag", "allowed_in": "Raman", "gruneisen_parameter": -1.2, "slope_cm-1_per_GPa": -5.9, "kinetic_energy_and_motion": "Te 56%, Sn 44%; stretches Sn–Te"}, {"frequency_cm-1": 118, "symmetry": "B3u", "allowed_in": "infrared", "gruneisen_parameter": -0.4, "slope_cm-1_per_GPa": -1.8, "kinetic_energy_and_motion": "Te 55%, Sn 45%; stretches Sn–Te"}, {"frequency_cm-1": 124, "symmetry": "B2g", "allowed_in": "Raman", "gruneisen_parameter": -0.5, "slope_cm-1_per_GPa": -2.8, "kinetic_energy_and_motion": "Te 61%, Sn 39%; stretches Sn–Te"}, {"frequency_cm-1": 127, "symmetry": "B3u", "allowed_in": "infrared", "gruneisen_parameter": -0.6, "slope_cm-1_per_GPa": -3.3, "kinetic_energy_and_motion": "Te 55%, Sn 45%; stretches Sn–Te"}, {"frequency_cm-1": 130, "symmetry": "B1u", "allowed_in": "infrared", "gruneisen_parameter": 0.5, "slope_cm-1_per_GPa": 2.7, "kinetic_energy_and_motion": "Sn 50%, Te 50%; stretches Sn–Te"}, {"frequency_cm-1": 131, "symmetry": "Ag", "allowed_in": "Raman", "gruneisen_parameter": 0.9, "slope_cm-1_per_GPa": 4.7, "kinetic_energy_and_motion": "Te 55%, Sn 45%; stretches Sn–Te"}, {"frequency_cm-1": 149, "symmetry": "B2g", "allowed_in": "Raman", "gruneisen_parameter": 0.0, "slope_cm-1_per_GPa": -0.2, "kinetic_energy_and_motion": "Te 53%, Sn 47%; stretches Sn–Te"}], "bulk_modulus_GPa": 24, "percent_change_of_axes_for_1_percent_of_volume": {"a": 0.33, "b": 0.09, "c": 0.58}}, "measured": ["Measured on SnTe (cubic, Fm-3m): bulk modulus 43.3 GPa (single crystal, 250 K, from single-crystal elastic constants).", "Measured on SnTe (cubic, Fm-3m): bulk modulus 44.7 GPa (single crystal, 150 K, from single-crystal elastic constants).", "Measured on SnTe (NaCl type, Fm-3m): bulk modulus 42 GPa (mean cation polyhedral modulus, equals crystal's by symmetry)."], "ground_state": {"method": "r²SCAN+rVV10", "program": "dft", "energy_above_hull_meV_per_atom": 13, "magnetic_order": "none"}, "notes_on_the_results": {"notes": ["A separate calculation of its harmonic spectrum, by frozen waves, found no imaginary mode at its own wavevectors.", "The remaining notes are on the crystal's structure and ground state.", "The crystal lies 13 meV per atom above another structure of this formula, a measured one (COD 4031692) in space group Fm-3m.", "In r²SCAN+rVV10, a gap as narrow as this crystal's is often half the real one, or less."]}, "run_times": {"this_property": ["r²SCAN+rVV10 relaxation in a fixed cell, 8 runs (8 atoms, 168 k-points): from 6 s (1 step) to 18 s (5 steps) on 16 vCPUs (AMD EPYC), summing to 85 s.", "r²SCAN+rVV10 finite-difference Γ-point phonons with their ground state, 4 runs (8 atoms): from 71 s (168 k-points) to 4.4 min (616 k-points) on 16 vCPUs (AMD EPYC), summing to 12 min.", "Together these used 3.5 vCPU-hours."]}}